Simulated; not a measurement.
{"formula": "SnB4O7", "space_group": "Pmn2_1", "property": "Seebeck coefficient against doping and temperature", "of": {"carriers": "electrons"}, "method": {"name": "Boltzmann equation at a constant relaxation time, on r²SCAN's bands with spin–orbit coupling", "program": "The DFT code and BoltzTraP2 26.3.1", "known_error": "In our only tests with gaps over 1 eV in r²SCAN, on three oxides and TiCoSb, whose gaps reach 2.2 eV, it fell short of all 14 measured coefficients, typically by a third. Our checks add no k-points between the lines that a note describes, so a value can occasionally be off by several times what they show, above all where many bands cross near an edge, as in a supercell."}, "notes": ["Each mass is that of one parabolic band with as many electrons and the same conductivity or Seebeck coefficient.", "The values without an axis are for grains of all orientations side by side.", "While one sign of carrier conducts, the coefficient depends on how the relaxation time changes with energy, and not on its length. The second set of values has scattering in proportion to the density of states, which in doped crystals missed measurements by more, nearly always falling short, and sometimes had the wrong sign.", "The highest power factor is sought among the dopings of 10¹⁷ to 10²¹ per cm³ that give the coefficient the carriers' own sign, and leave the Fermi level within 0.5 eV of the gap.", "Doping only moves the Fermi level in the static crystal's bands, which is crude at 10²¹ per cm³. Phonon drag and polarons are left out, and whether the crystal can be so doped or so heated isn't calculated.", "The remaining notes are on the crystal's structure and ground state.", "The measured crystal that matches it was made under high pressure, and may be only metastable at normal pressure.", "The gap in r²SCAN is typically 20 to 30% too narrow, by our tests."], "values": {"net_doping_per_cm3": [1e+18, 1e+19, 1e+20, 1e+21], "seebeck_coefficient_microvolt_per_K": {"300 K": [-444, -251, -91, -16], "600 K": [-536, -339, -157, -37], "900 K": [-589, -391, -202, -58]}, "seebeck_coefficient_with_scattering_by_density_of_states_microvolt_per_K": {"300 K": [-397, -206, -59, 5], "600 K": [-484, -288, -111, 0], "900 K": [-534, -337, -150, -8]}, "seebeck_coefficient_by_axis_microvolt_per_K": {"a": {"300 K": [-446, -252, -93, -7], "600 K": [-538, -341, -159, -29], "900 K": [-591, -393, -203, -50]}, "b": {"300 K": [-444, -250, -91, -22], "600 K": [-535, -338, -156, -44], "900 K": [-589, -392, -203, -65]}, "c": {"300 K": [-443, -250, -90, -20], "600 K": [-534, -337, -155, -40], "900 K": [-587, -389, -200, -59]}}, "conductivity_over_relaxation_time_1e18_per_ohm_m_s": {"300 K": [0.04, 0.4, 3.8, 26], "600 K": [0.038, 0.38, 3.6, 25], "900 K": [0.035, 0.35, 3.4, 24]}, "conductivity_over_relaxation_time_by_axis_1e18_per_ohm_m_s": {"a": {"300 K": [0.042, 0.42, 4.1, 29], "600 K": [0.041, 0.4, 3.9, 28], "900 K": [0.038, 0.38, 3.7, 26]}, "b": {"300 K": [0.037, 0.37, 3.5, 24], "600 K": [0.035, 0.35, 3.3, 24], "900 K": [0.032, 0.32, 3.1, 23]}, "c": {"300 K": [0.041, 0.4, 3.8, 26], "600 K": [0.038, 0.38, 3.6, 25], "900 K": [0.035, 0.35, 3.4, 24]}}, "fermi_level_above_the_conduction_band_bottom_eV": {"300 K": [-0.07, 0.0, 0.1, 0.44], "600 K": [-0.19, -0.07, 0.08, 0.43], "900 K": [-0.34, -0.16, 0.05, 0.41]}, "conductivity_mass_in_electron_masses": {"300 K": [0.71, 0.71, 0.75, 1.1], "600 K": [0.75, 0.75, 0.78, 1.1], "900 K": [0.8, 0.8, 0.83, 1.2]}, "seebeck_mass_in_electron_masses": {"300 K": [0.68, 0.68, 0.69, 0.53], "600 K": [0.69, 0.69, 0.7, 0.62], "900 K": [0.7, 0.7, 0.7, 0.65]}, "highest_power_factor_over_relaxation_time_1e10_W_per_m_K2_s": {"300 K": 3.4, "600 K": 9.0, "900 K": 15}, "doping_at_that_power_factor_per_cm3": {"300 K": 5e+19, "600 K": 1e+20, "900 K": 2e+20}, "seebeck_coefficient_at_that_power_factor_microvolt_per_K": {"300 K": -134, "600 K": -139, "900 K": -151}, "gap_of_these_bands_eV": 4.01}, "structure": {"cell": {"a": 10.872, "b": 4.451, "c": 4.237}, "sites": [["Sn", "2a", 0, 0.1705, 0], ["B", "4b", 0.1227, 0.6721, 0.445], ["B", "4b", 0.2489, 0.8238, 0.9143], ["O", "2a", 0, 0.768, 0.3361], ["O", "4b", 0.1382, 0.7273, 0.7744], ["O", "4b", 0.143, 0.3591, 0.3645], ["O", "4b", 0.2189, 0.8713, 0.2684]], "relaxed_in": "r²SCAN", "starting_structure": "a measured one from the Crystallography Open Database"}, "ground_state": {"method": "r²SCAN", "program": "dft", "energy_above_hull_meV_per_atom": 0, "magnetic_order": "none"}, "notes_on_the_results": {"notes": ["The bands have a gap of 4.01 eV, against a gap of 4.06 eV without spin–orbit coupling.", "Within 0.3 eV of their bottom, the conduction bands have minima at Γ (one valley).", "The sums count the calculated bands' states within 1.2 eV of the band edges, with BoltzTraP2's limit on the Fermi function's argument (fd._FD_XMAX) set to 60. For the second set, our script finds the mean squared velocity at each energy in bins of 0.005 meV, on up to eight randomly shifted k-meshes.", "BoltzTraP2 interpolated the bands from 703 k-points that symmetry leaves distinct, and misses further points near the edges by about 1 meV. The crystal's lattice planes lie up to 10.9 Å apart, so each k-point near a band edge was put on a line of 16 across the zone, at right angles to those planes. As a check, the sums were repeated with lines of half as many, and with a Fourier series that is smoother from one line to the next, each time with other random shifts. That changes the given tables of Seebeck coefficients and conductivities by 4% or less, with a coefficient's size taken as at least 86 μV/K and at most 500."]}, "run_times": {"this_property": ["r²SCAN+SOC single point with band energies, 6 runs (24 atoms, 60 k-points): from 18 s (bands at 9 k-points) to 9.8 min (bands at 189 k-points) on 16 vCPUs, summing to 20 min.", "BoltzTraP2, band interpolation and Boltzmann transport, 3 runs (24 atoms, 8 bands): from 13 s (388 irreducible k-points) to 24 s (703 irreducible k-points) on 4 vCPUs (AMD EPYC), summing to 58 s.", "BoltzTraP2, band interpolation and search for valleys (24 atoms, 8 bands, 144 irreducible k-points): 2 s on 4 vCPUs (AMD EPYC).", "Together these used 5.4 vCPU-hours."]}}